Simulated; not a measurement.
{"formula": "Ag7V18O48", "space_group": "P1", "property": "magnetic ground state among collinear orders", "method": {"name": "r²SCAN+U (U = 1 eV on V)", "program": "dft", "known_error": "On oxides and halides with a U in our tests, it told rightly whether a magnet has a net moment or is an antiferromagnet in 158 of 184, missed measured ordered moments by 0.3 μB on average, and gave an order to 10 of 11 that really have none. Its competing phases and elements may have used any of our builds. Put on one zero, their energies agreed within 0.13 meV per atom in nine of ten, but about one magnetic run in fifty ended in another state."}, "notes": ["The moments are spins alone, and a site's is that within a sphere whose radius is about 0.4 of its atom's shortest bond.", "A label such as V1 counts that element's sites, in the structure's order.", "A U can give moments to a compound with one d electron that really has none, as it does the metal SrVO₃, and VO₂, whose ions really pair."], "caution": "Some of these results are doubtful; see the notes after them.", "structure": {"cell": {"a": 8.198, "b": 10.29, "c": 12.644, "alpha": 66.22, "beta": 82.28, "gamma": 69.97}, "sites": [["Ag", "1a", 0, 0, 0], ["Ag", "1a", 0.038, 0.615, 0.2886], ["Ag", "1a", 0.2891, 0.0743, 0.6405], ["Ag", "1a", 0.3329, 0.6653, 0.0007], ["Ag", "1a", 0.6237, 0.7424, 0.6384], ["Ag", "1a", 0.6646, 0.3292, 0.004], ["Ag", "1a", 0.9563, 0.4056, 0.6409], ["V", "1a", 0.0002, 0.4356, 0.1262], ["V", "1a", 0.287, 0.6358, 0.5151], ["V", "1a", 0.2878, 0.2122, 0.8621], ["V", "1a", 0.3039, 0.7823, 0.2391], ["V", "1a", 0.328, 0.9637, 0.4019], ["V", "1a", 0.3352, 0.5256, 0.7812], ["V", "1a", 0.338, 0.1043, 0.1312], ["V", "1a", 0.6149, 0.303, 0.5115], ["V", "1a", 0.6214, 0.8803, 0.8597], ["V", "1a", 0.6289, 0.4432, 0.2417], ["V", "1a", 0.6618, 0.6299, 0.4017], ["V", "1a", 0.6677, 0.1933, 0.7796], ["V", "1a", 0.6724, 0.772, 0.1237], ["V", "1a", 0.9486, 0.9674, 0.511], ["V", "1a", 0.9546, 0.5467, 0.8597], ["V", "1a", 0.9593, 0.1085, 0.2418], ["V", "1a", 0.9921, 0.2912, 0.4039], ["V", "1a", 1.0014, 0.8601, 0.779], ["O", "1a", 0.0672, 0.9601, 0.6457], ["O", "1a", 0.0804, 0.3954, 0.2767], ["O", "1a", 0.0903, 0.2898, 0.5078], ["O", "1a", 0.1098, 0.1054, 0.3965], ["O", "1a", 0.1127, 0.8671, 0.873], ["O", "1a", 0.116, 0.6658, 0.7809], ["O", "1a", 0.1197, 0.5346, 0.0501], ["O", "1a", 0.1189, 0.2346, 0.1494], ["O", "1a", 0.1659, 0.8332, 0.4958], ["O", "1a", 0.1689, 0.537, 0.5929], ["O", "1a", 0.1745, 0.4069, 0.8599], ["O", "1a", 0.1773, 0.205, 0.7678], ["O", "1a", 0.1744, 0.9626, 0.2503], ["O", "1a", 0.2041, 0.7825, 0.1354], ["O", "1a", 0.2172, 0.6714, 0.3677], ["O", "1a", 0.2197, 0.114, 0.9952], ["O", "1a", 0.4024, 0.626, 0.6469], ["O", "1a", 0.4076, 0.073, 0.2758], ["O", "1a", 0.4253, 0.9599, 0.5069], ["O", "1a", 0.4472, 0.7783, 0.3929], ["O", "1a", 0.4448, 0.5336, 0.8752], ["O", "1a", 0.4485, 0.3331, 0.7817], ["O", "1a", 0.4551, 0.9091, 0.1501], ["O", "1a", 0.4523, 0.2044, 0.0483], ["O", "1a", 0.4994, 0.5023, 0.495], ["O", "1a", 0.4982, 0.2056, 0.594], ["O", "1a", 0.507, 0.0735, 0.8597], ["O", "1a", 0.5108, 0.8727, 0.7656], ["O", "1a", 0.5142, 0.6331, 0.2469], ["O", "1a", 0.5301, 0.4501, 0.136], ["O", "1a", 0.5378, 0.3421, 0.3678], ["O", "1a", 0.5545, 0.7807, 0.9931], ["O", "1a", 0.7335, 0.293, 0.6456], ["O", "1a", 0.7514, 0.7325, 0.2777], ["O", "1a", 0.7603, 0.6235, 0.5079], ["O", "1a", 0.7799, 0.4408, 0.3937], ["O", "1a", 0.7778, 0.2023, 0.873], ["O", "1a", 0.7821, 0.9997, 0.781], ["O", "1a", 0.7961, 0.8676, 0.0468], ["O", "1a", 0.7959, 0.5644, 0.149], ["O", "1a", 0.8278, 0.1667, 0.4944], ["O", "1a", 0.8357, 0.8675, 0.5961], ["O", "1a", 0.8407, 0.7391, 0.8588], ["O", "1a", 0.8455, 0.5383, 0.7655], ["O", "1a", 0.8389, 0.2925, 0.2508], ["O", "1a", 0.8625, 0.1113, 0.1371], ["O", "1a", 0.8764, -0.0012, 0.3697], ["O", "1a", 0.8886, 0.4441, 0.9935]], "relaxed_in": "r²SCAN+U (U = 1 eV on V)", "starting_structure": "a calculated one from the Materials Project"}, "values": {"magnetic_order": "ferromagnetic", "kind_of_order_is_decided_in_this_method": false, "net_moment_μB_per_formula_unit": 1.0, "magnetisation_T": 0.013, "site_moments_μB": {"V1": 0.1, "V7": 0.07, "V9": 0.05, "V11": 0.07, "V13": 0.55, "O34": -0.03, "O39": -0.09, "O40": -0.04}, "list_of_orders": [{"order": "spins opposed in all of the V13–V13 pairs at 8.20 Å, all at 10.29 Å and none at 12.64 Å", "energy_meV_per_magnetic_atom": -1.4}, {"order": "spins opposed in all of the V13–V13 pairs at 8.20 Å, all at 10.29 Å and all at 12.64 Å", "energy_meV_per_magnetic_atom": -1.4}, {"order": "spins opposed in none of the V13–V13 pairs at 8.20 Å, none at 10.29 Å and all at 12.64 Å", "energy_meV_per_magnetic_atom": -1.3}, {"order": "parallel spins", "energy_meV_per_magnetic_atom": 0}]}, "ground_state": {"method": "r²SCAN+U", "program": "dft", "energy_above_hull_meV_per_atom": 1}, "notes_on_the_results": {"notes": ["By their coarse meshes of k-points, the list's energies can be several meV off.", "The magnetic order is undecided, since the lowest states are too close to rank with confidence. One of them has opposed spins and no net moment, and the values are for another. The spins lie 8.2 Å or more apart and hardly couple, so they would be paramagnetic at all but the lowest temperatures.", "No state is clearly lower than this one, of those found from nine collinear starts. The list's distances and energies, per magnetic atom, are from rougher runs with fewer k-points, on the structure relaxed from parallel spins. With the full k-points, and relaxed only where that promised a gain, the best other state lies 0.1 meV per magnetic atom lower. That is so slight that parallel spins are shown by convention. The list leaves out further states, from +0.1 up. The atoms that count as magnetic here are 6% of the V.", "The electrons with a U may settle in several states, and this is the lowest that a search found in this cell."]}}